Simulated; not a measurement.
{"formula": "Sr2GaSi", "space_group": "Amm2", "property": "relaxed structure and formation energy", "method": {"name": "r²SCAN", "program": "dft", "known_error": "On alloys and other crystals with few anions or none in our tests, it missed measured formation enthalpies by 0.05 eV per atom and volumes by 1.5% on average. Its competing phases and elements may have used one too. Put on one zero, their energies agreed within 0.13 meV per atom in nine of ten, but about one magnetic run in fifty ended in another state."}, "notes": ["A learned potential took the relaxation's first steps, and DFT finished it. No distortion of lower symmetry was looked for, except any that an order of spins or orbitals brings, so the crystal may be unstable against one.", "The hull is built from a list of measured and predicted phases of these elements, in the same method. Most of those were relaxed by a learned potential and then loosely by DFT, which in a few left the potential's cell as it was.", "The states at the Fermi level are averaged over about 0.1 eV.", "A label such as Sr1 counts that element's sites, in the structure's order.", "Our list of phases has no other structure of this formula, so none was compared.", "The relaxed crystal is itself among the listed phases, one from the Materials Project."], "values": {"formation_energy_eV_per_atom": -0.54, "energy_above_hull_meV_per_atom": 3, "cohesive_energy_eV_per_atom": 3.31, "band_gap_eV": 0.0, "states_at_fermi_level_per_eV_per_atom": 0.37, "unenhanced_sommerfeld_coefficient_mJ_per_K2_per_mol_of_atoms": 0.88, "density_g_per_cm3": 3.85, "volume_Å3_per_atom": 29.42, "magnetic_order": "none", "dimensions_of_bonding": 3, "is_polar": true, "nearest_neighbours_Å": {"Ga–Si": 2.58, "Sr–Si": 3.29, "Sr–Ga": 3.3}, "neighbours": {"Sr1": "4 Si at 3.29 Å, 3 Ga (2 at 3.34 and 1 at 3.53 Å) and 6 Sr (2 at 3.92 and 4 at 4.09 Å)", "Sr2": "4 Ga at 3.30 Å, 3 Si (2 at 3.37 and 1 at 3.49 Å) and 6 Sr (2 at 3.92 and 4 at 4.09 Å)", "Ga": "2 Si at 2.58 Å (110° apart) and 7 Sr (4 at 3.30, 2 at 3.34 and 1 at 3.53 Å)", "Si": "2 Ga at 2.58 Å (110° apart) and 7 Sr (4 at 3.29, 2 at 3.37 and 1 at 3.49 Å)"}, "lowest_mixture_of_other_formulas": [{"formula": "Sr3Ga2Si2", "space_group": "Immm", "share_of_atoms": 0.438, "formation_energy_eV_per_atom": -0.585, "structure_is_by_analogy": true}, {"formula": "Sr2Si", "space_group": "Pnma", "share_of_atoms": 0.375, "formation_energy_eV_per_atom": -0.463, "structure_is_from": "the Materials Project"}, {"formula": "SrGa2", "space_group": "P6/mmm", "share_of_atoms": 0.188, "formation_energy_eV_per_atom": -0.602, "structure_is_from": "the Materials Project"}], "energy_above_that_mixture_meV_per_atom": 3}, "structure": {"cell": {"a": 4.228, "b": 4.719, "c": 11.798}, "sites": [["Sr", "2a", 0, 0, 0], ["Sr", "2b", 0.5, 0, 0.2801], ["Ga", "2a", 0, 0, 0.7005], ["Si", "2b", 0.5, 0, 0.5756]], "relaxed_in": "r²SCAN", "before_relaxation": {"source": "a calculated one from the Materials Project", "space_group": "Amm2", "cell": {"a": 4.231, "b": 4.723, "c": 11.783}, "sites": [["Sr", "2a", 0, 0, 0], ["Sr", "2b", 0.5, 0, 0.2805], ["Ga", "2a", 0, 0, 0.7008], ["Si", "2b", 0.5, 0, 0.5756]]}}, "notes_on_the_results": {"notes": ["The formation energy is relative to fcc Sr (ferromagnetic in r²SCAN, unlike the real metal; the moments lower it by about 8 meV per atom), α-Ga and diamond Si.", "No moments survive from a start with parallel spins."]}, "run_times": {"relaxation_and_ground_state": ["The learned potential PET-MAD, first guess at the structure, which DFT may not use (4 atoms): 13 s on 4 vCPUs (AMD EPYC).", "r²SCAN single point, 3 runs (4 atoms): from 6 s (270 k-points, light settings) to 25 s (270 k-points, spin-polarised, light settings) on 4 vCPUs (AMD EPYC), summing to 42 s.", "r²SCAN relaxation (4 atoms, 336 k-points, 5 steps): 33 s on 4 vCPUs (AMD EPYC).", "r²SCAN relaxation (4 atoms, 1,760 k-points, 5 steps): 19 s on 16 vCPUs (AMD EPYC).", "r²SCAN single point with band energies (4 atoms, 432 k-points, bands at 304 k-points): 36 s on 4 vCPUs (AMD EPYC).", "Together these used 13 vCPU-minutes."]}}